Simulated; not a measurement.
{"formula": "CsBaCuBr4", "space_group": "P2_1/m", "property": "Bader charges", "method": {"name": "r²SCAN+rVV10, with Bader's analysis of the density", "program": "our DFT code", "known_error": "In our tests on over 100 crystals, our DFT code's and VASP's mean charges of an element differed by 0.01 e in the median, and by about 0.3 e at most, in perchlorates, where our DFT code's match a calculation with all the electrons."}, "notes": ["A Bader charge is not an oxidation state: in a salt it's usually smaller, and in an alloy it also counts how the atoms share the space.", "Our own script averages the atoms' charges, and gives any maximum of the density on a bond between two like atoms of a non-metal or metalloid to those atoms.", "The remaining notes are on the crystal's structure and ground state.", "r²SCAN binds monovalent Cu in halides too weakly against divalent Cu and the metal, by 0.3 to 0.5 eV for each Cu atom in our tests against measurement. So it makes the real CuCl, CuBr and CuI unstable, and halides with less Cu too stable.", "r²SCAN+rVV10 puts Cu's and Ag's filled d levels too high, so such a compound's gap is typically 1 to 2 eV too narrow, and can close."], "values": {"mean_charges_e": {"Cs": 0.86, "Ba": 1.55, "Cu": 0.47, "Br": -0.72}, "mean_basin_volumes_Å3": {"Cs": 39.0, "Ba": 27.1, "Cu": 14.9, "Br": 37.4}}, "structure": {"cell": {"a": 6.577, "b": 7.492, "c": 10.254, "beta": 114.02}, "sites": [["Cs", "2e", 0.2178, 0.25, 0.4272], ["Ba", "2e", 0.2815, 0.25, 0.9502], ["Cu", "2e", 0.6833, 0.25, 0.7964], ["Br", "2e", 0.8654, 0.25, 0.6383], ["Br", "2e", 0.8847, 0.25, 0.0568], ["Br", "4f", 0.4438, 0.5129, 0.7587]], "relaxed_in": "r²SCAN+rVV10", "starting_structure": "a calculated one from the Alexandria database"}, "ground_state": {"method": "r²SCAN+rVV10", "program": "our DFT code", "energy_above_hull_meV_per_atom": 8, "magnetic_order": "none"}, "run_times": {"this_property": ["Our DFT code, r²SCAN+rVV10 single point with Bader charges (14 atoms, 90 k-points): 18 s on 16 vCPUs (Intel Xeon)."]}}